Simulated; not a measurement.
{"material": "amorphous Ge₃₆Sb₁₆Te₃₁Se₁₇", "nominal_atomic_percent": {"Ge": 36.0, "Sb": 16.0, "Se": 17.0, "Te": 31.0}, "how_its_cells_were_made": "A learned potential (a NEP) cooled 6 melts of about 100 atoms (starting temperature 1200 K) at 0.7 K/ps, under 0.3 GPa, and another, PET-MAD, annealed them. VASP, in r²SCAN+rVV10 without spin, then relaxed each glass's atoms and volume at 0 K. The melts were cooled under a load, which was chosen to bring six trial glasses near their measured densities. So fast a quench leaves more disorder than a real glass has, and the composition may really crystallise or unmix.", "remarks": ["Some of these results are doubtful; see the notes after them."], "cell": "Number 3 of 5. One cell's values scatter about the glass's.", "atoms_in_the_cell": {"Ge": 36, "Sb": 16, "Se": 17, "Te": 31}, "structure": {"method": "A learned potential's quench, last relaxed in r²SCAN+rVV10 by our DFT code.", "cubic_cell_side_angstrom": 14.415, "positions_angstrom": {"Ge": [[13.11, 5.9, 10.65], [5.08, 13.11, 6.97], [4.72, 10.33, 12.4], [5.76, 5.71, 4.36], [1.69, 2.27, 8.35], [12.14, 9.9, 13.14], [1.61, 10.55, 0.43], [5.81, 12.92, 4.53], [3.12, 3.4, 4.61], [6.75, 12.73, 12.52], [5.27, 12.43, 1.28], [9.45, 12.12, 6.83], [6.32, 10.79, 9.66], [6.1, 6.18, 7.79], [9.61, 0.77, 11.31], [7.7, 6.05, 1.29], [7.68, 2.21, 11.87], [8.74, 3.39, 4.87], [5.37, 10.05, 2.02], [10.95, 7.69, 12.94], [8.99, 0.96, 4.84], [8.07, 10.21, 5.99], [9.22, 4.39, 2.62], [12.96, 11.48, 8.94], [12.3, 11.15, 3.74], [8.65, 9.75, 14.21], [10.8, 0.12, 3.26], [7.98, 5.9, 11.04], [10.92, 8.49, 8.77], [6.99, 10.79, 3.8], [0.65, 0.23, 3.34], [2.54, 5.76, 7.04], [1.49, 14.32, 5.7], [8.07, 4.65, 8.89], [10.29, 3.48, 8.57], [0.61, 12.36, 2.13]], "Sb": [[8.16, 0.06, 7.27], [12.71, 2.83, 1.1], [3.68, 6.7, 0.63], [10.5, 0.76, 8.77], [3.26, 6.12, 10.87], [14.41, 6.67, 13.51], [4.21, 7.37, 5.74], [0.71, 8.73, 6.58], [13.51, 1.18, 11.31], [2.1, 3.01, 13.63], [7.63, 14.0, 1.05], [11.72, 6.67, 5.04], [12.94, 1.81, 3.79], [0.14, 6.87, 4.35], [1.65, 12.75, 9.36], [0.49, 12.02, 12.01]], "Se": [[11.29, 2.3, 12.06], [3.86, 12.93, 3.14], [12.51, 4.38, 8.87], [10.71, 3.8, 6.18], [6.58, 3.95, 5.83], [3.24, 1.51, 6.31], [6.84, 0.55, 3.57], [9.86, 7.82, 0.66], [12.6, 13.05, 11.36], [6.73, 2.81, 9.76], [11.91, 5.47, 12.94], [5.92, 10.69, 7.16], [9.24, 7.95, 11.27], [11.47, 5.33, 2.78], [0.2, 10.93, 4.12], [1.13, 7.04, 8.51], [12.68, 9.52, 7.04]], "Te": [[6.56, 13.41, 9.98], [4.51, 4.67, 12.94], [3.51, 12.39, 13.76], [2.53, 1.87, 2.51], [13.54, 8.74, 0.76], [5.39, 4.48, 2.08], [8.67, 7.97, 7.23], [8.45, 4.38, 13.14], [11.65, 12.93, 5.61], [2.98, 9.14, 2.48], [2.59, 8.45, 12.84], [14.24, 0.79, 14.08], [9.88, 2.1, 1.2], [7.79, 7.21, 3.74], [3.52, 10.6, 9.87], [8.89, 11.4, 2.1], [10.2, 11.13, 9.21], [2.66, 12.05, 6.28], [13.81, 9.62, 10.89], [10.71, 9.12, 3.87], [0.76, 4.04, 11.31], [9.43, 13.09, 12.88], [2.82, 0.72, 10.31], [6.16, 8.49, 0.12], [5.81, 7.44, 10.42], [14.1, 0.56, 7.47], [5.88, 0.92, 13.26], [4.04, 4.26, 8.57], [0.67, 4.37, 5.68], [1.01, 4.88, 1.12], [12.44, 12.41, 1.44]]}}, "density": {"method": "The volume that VASP's r²SCAN+rVV10 gave after the learned potential's quench.", "known_error": "It was about 4% under the measured density in 32 chalcogenide glasses and films.", "g_per_cm3": 5.47}, "thermal_conductivity": {"method": "Calculated by the harmonic theory of Allen and Feldman, in r²SCAN+rVV10 without spin, by our plane-wave PAW DFT code. That relaxed the cell's atoms again at its volume, to 0.003 eV/Å, and found its force constants by perturbation theory, at 300 eV and Γ. They were interpolated to 4×4×4 wavevectors. The long-ranged forces of the Born charges are left out in this cell, where the filled and empty levels at that k-point, which may be a defect's, lie within 0.5 eV, and the levels there are smeared by 0.05 eV. A mode's diffusivity sums its couplings to the others by the heat flux, and we gave that sum's delta function a Gaussian's standard deviation of 0.33 meV, which is four spacings of the lower half of the modes. The modes have Bose–Einstein statistics, and the structure is frozen at every temperature. Anharmonicity, the long free paths of sound waves, any electrons' heat and a film's interfaces are left out.", "known_error": "It usually reads low, and it failed its check on changes. For about 35 chalcogenide glasses and films at room temperature, it gave a median of about 0.75 of the measured value, and 0.6 to 1.15 for eight in ten. Most bulk selenides read about 0.7, as did Ge₂Sb₂Te₅, the best-measured film, while one laboratory's films and two Te-rich glasses mostly read high. It followed the changes among bulk Ge–Ga–Se glasses, but among like tellurides it did worse than assuming none. Other temperatures are unchecked, and many such glasses soften or crystallise below 600 K.", "at_300_k_w_per_m_k": 0.174, "along_x_y_and_z_at_300_k_w_per_m_k": [0.18, 0.166, 0.175], "by_temperature_w_per_m_k": {"100 K": 0.161, "150 K": 0.169, "200 K": 0.171, "250 K": 0.173, "300 K": 0.174, "400 K": 0.175, "500 K": 0.175, "600 K": 0.175}}, "notes_on_the_results": {"remarks": ["1 of the 6 melts ended with crystallites or stacked layers, and is left out."]}, "run_times": ["r²SCAN+rVV10 relaxation, perturbation theory and Allen–Feldman sums in our DFT code (100 atoms): 1,104 s on 16 vCPUs (AMD EPYC)."]}